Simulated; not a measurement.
{"formula": "BiSbTe3", "space_group": "P2/m", "property": "a dopant's or impurity's charge states, levels and formation energy", "of": {"defect": "Co on Sb's site"}, "series": ["Guests on Sb's site in BiSbTe3 (P2/m)", "Co on Sb's site in different crystals"], "results": {"r²SCAN+rVV10": {"method": {"name": "r²SCAN+rVV10 supercell at one k-point, searched from several starting structures in PBEsol, corrected for its size, and set against HSE06's band edges, with the energies of the states that are stable or nearly so from a larger supercell of 100 atoms at four k-points", "program": "VASP 6.6.1 for the supercells and the alignment of the band edges, and our DFT code for the host's permittivities, gap in HSE06 and competing phases, with our own scripts for the search, the relaxations and the size correction", "known_error": "As it's run here, against 45 measured levels of 3d metals on a site (19 in Si or Ge), this method was 0.21 eV off on average, or 17% of the gap (101% at worst), and mostly too high, where guessing mid-gap is 24% off. Any that it didn't find in the gap (8) count as at its edge. That missed our pass mark, since it often mistook the change from one guest to another. As it's run here, 30 levels of 3d metals were 0.19 eV from measured ones on average, or 22% of their mean depth, and mostly too high. Any that it didn't find in the gap (1) count as at its edge. For impurities of all sorts it missed our pass mark in Ge, since it lacked over a fifth of the levels and it often mistook the change from one guest to another: 29 levels were 24% of the gap off on average, and mostly too high. The tests of the method as it's run here weren't blind: the calculation, and our rules for which values count, were refined after results on those cases had been seen, though nothing was fitted to them. With earlier builds and no larger supercell, a blind test passed our mark on 28 levels of Ti to Cu, nearly all in tetrahedral semiconductors, whose depths were 0.18 eV from measured ones on average (21% of the mean depth), though both in gaps of over 3.5 eV were 0.8 eV too high. Formation energies were checked only for 8 interstitial 3d metals in Si, and were 0.43 eV (16%) from measured ones on average, and mostly too low.", "formation_energies": "They are VASP's, all lowered by 0.02 eV, which is our DFT code's difference from it on single points at a charge of −1, each with its own elements. That is because VASP's PAW files here are lighter."}, "values": {"host_band_gap_in_HSE06_eV": 0.6, "stable_charges": [0, -1, -2], "transition_levels": [{"charges": "0/-1", "above_valence_band_eV": 0.03, "below_conduction_band_eV": 0.57}, {"charges": "-1/-2", "above_valence_band_eV": 0.42, "below_conduction_band_eV": 0.19}], "formation_energy_with_fermi_level_at_valence_band_top_eV": {"0": 1.34, "-1": 1.37, "-2": 1.79}, "formation_energy_with_fermi_level_in_mid_gap_eV": 1.07, "growth_for_these_energies": {"favours_the_defect": "most", "chemical_potentials_from_elements_at_0_K_eV": {"Co": -0.37, "Sb": -0.14}, "in_equilibrium_with": ["solid Sb₂Te₃ from the Materials Project", "solid CoTe₂ from the Materials Project", "solid CoSbTe (structure by analogy)"]}, "unpaired_electrons": {"0": null, "-1": null, "-2": 2}, "capture_of_a_carrier": {"check_of_the_relaxation_energy": {"method": "r²SCAN+rVV10 in VASP, on its own structures, corrected for each cell's size", "in_the_first_supercell_at_one_k_point_eV": 0.09, "in_100_atoms_with_four_k_points_eV": 0.09}, "charge_before": -2, "captures": "hole", "zero_phonon_line_eV": 0.42, "relaxation_energy_eV": 0.09, "mean_phonon_energy_meV": null, "huang_rhys_factor": null, "classical_barrier_to_nonradiative_capture_eV": null, "emission_peak_if_radiative_eV": 0.33, "emission_width_at_300_K_eV": 0.16}}, "bader_charges": {"method": "Bader's partition of r²SCAN+rVV10's density in our DFT code, on VASP's structures and spins, in units of e. They are usually much smaller than formal charges.", "by_the_cell's_charge": {"0": {"guest": 0.36, "atom_that_it_replaces": 0.6, "nearest_neighbours": [{"element": "Te", "count": 6, "mean_charge": -0.42, "in_the_perfect_crystal": -0.48}]}, "−1": {"guest": 0.63, "atom_that_it_replaces": 0.6, "nearest_neighbours": [{"element": "Te", "count": 6, "mean_charge": -0.54, "in_the_perfect_crystal": -0.48}]}, "−2": {"guest": 0.42, "atom_that_it_replaces": 0.6, "nearest_neighbours": [{"element": "Te", "count": 6, "mean_charge": -0.53, "in_the_perfect_crystal": -0.48}]}}}, "second_code": {"method": "Our DFT code repeated the stable states in r²SCAN+rVV10 as single points on VASP's structures and spins, with its own PAW files and its own energies of the elements. It then searched each for a lower electronic state, with the spin free and the atoms held. The structures, the band edges, any change in a larger supercell and any hydrogen-like estimate are taken from the first calculation, so those aren't checked.", "levels_above_valence_band": {"(0/−1)": {"VASP_eV": 0.03, "dft_eV": 0.0, "difference_as_percent_of_the_gap": -6.0}, "(−1/−2)": {"VASP_eV": 0.42, "dft_eV": 0.43, "difference_as_percent_of_the_gap": 2.1}}, "formation_energy_from_the_elements_in_mid_gap": {"VASP_eV": 0.86, "dft_eV": 0.84, "difference_as_percent": -2.7}, "search_by_charge": {"0": "It found no state more than 0.05 eV lower.", "−1": "It found no state more than 0.05 eV lower.", "−2": "It found no state more than 0.05 eV lower."}}}, "HSE06": {"method": {"name": "HSE06 supercell at one k-point, with the atoms relaxed from where r²SCAN+rVV10 left them after a search in PBEsol, and corrected for its size, with r²SCAN+rVV10's changes of energy in a larger supercell of 100 atoms at four k-points", "program": "Our DFT code, after the semilocal runs in VASP 6.6.1, with our own scripts for the search, the relaxations and the size correction", "known_error": "As it's run here, against 45 measured levels of 3d metals on a site (19 in Si or Ge), this method was 0.18 eV off on average, or 16% of the gap (101% at worst), where guessing mid-gap is 24% off. Any that it didn't find in the gap (7) count as at its edge. That missed our pass mark, since it often mistook the change from one guest to another. As it's run here, 30 levels of 3d metals were 0.18 eV from measured ones on average, or 21% of their mean depth. Any that it didn't find in the gap (5) count as at its edge. For impurities of all sorts it missed our pass mark in Ge, since it lacked over a fifth of the levels and it often mistook the change from one guest to another: 30 levels were 24% of the gap off on average, and mostly too high. The tests of the method as it's run here weren't blind: the calculation, and our rules for which values count, were refined after results on those cases had been seen, though nothing was fitted to them."}, "values": {"host_band_gap_eV": 0.63, "stable_charges": [0, -1], "further_charges_may_be_stable": true, "transition_levels": [{"charges": "0/-1", "above_valence_band_eV": null, "below_conduction_band_eV": null}]}}, "DD-RSH-CAM": {"method": {"name": "DD-RSH-CAM supercell at one k-point, with the atoms relaxed from where r²SCAN+rVV10 left them after a search in PBEsol, and corrected for its size, with r²SCAN+rVV10's changes of energy in a larger supercell of 100 atoms at four k-points", "program": "Our DFT code, after the semilocal runs in VASP 6.6.1, with our own scripts for the search, the relaxations and the size correction", "known_error": "As it's run here, against 42 measured levels of 3d metals on a site (19 in Si or Ge), this method was 0.23 eV off on average, or 19% of the gap (89% at worst), where guessing mid-gap is 24% off. Any that it didn't find in the gap (7) count as at its edge. That missed our pass mark, since it often mistook the change from one guest to another. It gave no value for 3 more. As it's run here, 27 levels of 3d metals were 0.44 eV from measured ones on average, or 51% of their mean depth. We count that as a miss. Any that it didn't find in the gap (7) count as at its edge. It gave no value for 3 more, which may be the harder ones. For impurities of all sorts it missed our pass mark in Ge, since it lacked over a fifth of the levels and it often mistook the change from one guest to another: 30 levels were 23% of the gap off on average, and mostly too high. The tests of the method as it's run here weren't blind: the calculation, and our rules for which values count, were refined after results on those cases had been seen, though nothing was fitted to them."}, "values": {"host_band_gap_eV": 0.47, "stable_charges": [0, -1], "further_charges_may_be_stable": true, "transition_levels": [{"charges": "0/-1", "above_valence_band_eV": null, "below_conduction_band_eV": null}]}}}, "agreement": "The functionals r²SCAN+rVV10, HSE06 and DD-RSH-CAM agree that this defect can turn negative (an acceptor level), but not on its charges: in r²SCAN+rVV10 it is stable at a charge of 0, −1 and −2; in HSE06 and DD-RSH-CAM at 0 and −1. A level counts here however deep it is, and needn't dope the crystal. Further charges may be stable in HSE06 and DD-RSH-CAM. No level has a value in two of them. Levels that aren't settled in HSE06 and DD-RSH-CAM are left out of this comparison, and may differ more. These results aren't independent: the hybrids start from r²SCAN+rVV10's structures and spins, or from each other's, and try no other charge, and r²SCAN+rVV10 takes HSE06's band edges.", "formation_energy_from_the_elements_in_mid_gap": {"about": "The guest comes from its element at 0 K, and any atom that it replaces returns to its own, so no compound limits their chemical potentials. The Fermi level is in the middle of HSE06's gap, and each method has its own lowest charge there. The elements have r²SCAN's structures and magnetic orders in each method, but for weak moments and moves worth under 0.05 eV, and any change that r²SCAN found in a larger supercell is added in each. Unless it's noted otherwise, the r²SCAN and rev-vdW-DF2 values are VASP's, shifted by our DFT code's difference from it on single points in r²SCAN. The HSE06 value comes from the same code and supercells as its levels, with no dispersion forces. The rev-vdW-DF2 value comes from single points in VASP on r²SCAN's structures and spins, at each charge within 0.5 eV of the lowest in r²SCAN. HSE06's and rev-vdW-DF2's formation energies haven't been checked against measurements. The charge in mid-gap is −1 in r²SCAN+rVV10, 0 in rev-vdW-DF2.", "r²SCAN+rVV10": {"program": "VASP, shifted towards our DFT code", "charge": -1, "energy_eV": 0.84}, "HSE06": {"no_value": "It isn't settled in this method."}, "rev-vdW-DF2": {"program": "VASP, shifted towards our DFT code", "charge": 0, "energy_eV": 1.07}, "agreement": {"on_the_sign": "they agree", "spread_eV": 0.23, "spread_as_percent_of_the_mean_size": 24}}, "explaining_quantities": {"about": "These are for the first supercell, and the charges that came out stable, except those whose energy is only an estimate. Each functional relaxes from the last one's structure, and stops once it's predicted to gain under 8 meV more (16 in r²SCAN, after its first step), so distances may be a few hundredths of an Å off its own minimum, or still the last one's. One k-point can split bonds that should be equal, by as much as 6% for a soft centre in a narrow gap, and so a splitting of that size doesn't show a real distortion. A guest's move off its site may be false too. Orbitals are Kohn–Sham ones at the supercell's one k-point, which misses the band edges, and count from that functional's own valence-band top with no correction for the cell's charge, so they aren't transition levels. The nearest atoms needn't all be bonded.", "host_band_edges_on_r²SCAN+rVV10's_structure_with_the_mean_potentials_aligned": {"r²SCAN+rVV10": {"valence_band_top_eV": 0.0, "conduction_band_bottom_eV": 0.44}, "HSE06": {"valence_band_top_eV": -0.16, "conduction_band_bottom_eV": 0.44}}, "host_static_permittivity_in_r²SCAN_principal_values": [27.1, 157.0, 159.9], "r²SCAN+rVV10": {"moments_and_shares": "within VASP's atomic spheres", "nearest_atoms_of_the_replaced_atom_Å": {"Te": [2.98, 3.01, 3.02, 3.19, 3.2, 3.22]}, "by_charge": {"0": {"is_settled": false, "nearest_atoms_Å": {"Te": [2.63, 2.65, 2.65, 2.67, 2.68, 2.72]}, "guest_off_its_site_Å": 0.29, "largest_move_of_a_host_atom_Å": 0.55, "the_cell's_moment_μB": 0, "highest_filled_orbital": {"eV": -0.22, "percent_on_the_guest": 6}, "lowest_empty_orbital": {"eV": 0.5, "percent_on_the_guest": 45}}, "-1": {"is_settled": false, "nearest_atoms_Å": {"Te": [2.72, 2.73, 2.74, 2.95, 3.01, 3.27]}, "guest_off_its_site_Å": 0.08, "largest_move_of_a_host_atom_Å": 0.31, "the_cell's_moment_μB": 3, "moment_on_the_guest_μB": 2.35, "highest_filled_orbital": {"eV": -0.22, "percent_on_the_guest": 4}, "lowest_empty_orbital": {"eV": 0.5, "percent_on_the_guest": 82}}, "-2": {"nearest_atoms_Å": {"Te": [2.7, 2.71, 2.78, 2.91, 2.97, 3.15]}, "guest_off_its_site_Å": 0.06, "largest_move_of_a_host_atom_Å": 0.34, "the_cell's_moment_μB": 2, "moment_on_the_guest_μB": 1.85, "highest_filled_orbital": {"eV": 0.2, "percent_on_the_guest": 79}, "lowest_empty_orbital": {"eV": 0.71, "percent_on_the_guest": 2}}}}, "HSE06": {"moments_and_shares": "Hirshfeld's and Voronoi's, in our DFT code", "nearest_atoms_of_the_replaced_atom_Å": {"Te": [2.96, 2.99, 3.0, 3.18, 3.2, 3.21]}, "by_charge": {"-1": {"is_settled": false, "nearest_atoms_Å": {"Te": [2.78, 2.78, 2.78, 2.96, 3.02, 3.28]}, "guest_off_its_site_Å": 0.08, "largest_move_of_a_host_atom_Å": 0.24, "the_cell's_moment_μB": 3, "moment_on_the_guest_μB": 2.58, "highest_filled_orbital": {"eV": -0.22, "percent_on_the_guest": 1}, "lowest_empty_orbital": {"eV": 0.97, "percent_on_the_guest": 1}}}}, "DD-RSH-CAM": {"moments_and_shares": "Hirshfeld's and Voronoi's, in our DFT code", "nearest_atoms_of_the_replaced_atom_Å": {"Te": [2.97, 3.0, 3.01, 3.19, 3.2, 3.22]}, "by_charge": {"-1": {"is_settled": false, "nearest_atoms_Å": {"Te": [2.84, 2.85, 2.85, 3.02, 3.07, 3.3]}, "guest_off_its_site_Å": 0.08, "largest_move_of_a_host_atom_Å": 0.18, "the_cell's_moment_μB": 3, "moment_on_the_guest_μB": 2.82, "highest_filled_orbital": {"eV": -0.24, "percent_on_the_guest": 1}, "lowest_empty_orbital": {"eV": 0.79, "percent_on_the_guest": 1}}}}}, "structure": {"host": {"relaxed_in": "r²SCAN+rVV10", "relaxed_by": "our DFT code", "cell": {"a": 7.526, "b": 4.339, "c": 10.692, "beta": 103.61}, "sites": [["Bi", "2m", 0.3967, 0, 0.1951], ["Sb", "2n", 0.1013, 0.5, 0.8084], ["Te", "1a", 0, 0, 0], ["Te", "1e", 0.5, 0.5, 0], ["Te", "2m", 0.2064, 0, 0.646], ["Te", "2n", 0.2771, 0.5, 0.3604]], "starting_structure": "an ordered model of a disordered alloy, made by putting other elements into a structure from the Materials Project or the Crystallography Open Database and relaxing it with the learned potential PET-OMat"}, "defect_in_r²SCAN+rVV10": {"supercell_vectors_Å": [[-7.526, 8.678, 0.004], [5.016, 4.339, 10.388], [2.51, 8.678, -10.393]], "the_16_nearest_atoms_from_the_guest_by_charge_Å": {"0, not settled": [["Te", 0.99, 1.81, -1.63], ["Te", 1.0, -1.82, -1.64], ["Te", -2.06, 0.01, -1.67], ["Te", -1.09, 1.91, 1.53], ["Te", -1.1, -1.91, 1.53], ["Te", 2.23, 0.0, 1.55], ["Sb", -0.02, 4.25, -0.28], ["Sb", 0.0, -4.26, -0.25], ["Bi", -3.71, 2.17, -0.3], ["Bi", -3.72, -2.16, -0.32], ["Bi", 3.74, -2.16, -0.31], ["Bi", 3.76, 2.13, -0.33], ["Sb", -2.46, 0.01, 3.7], ["Bi", 1.27, 2.18, 3.73], ["Bi", 1.25, -2.17, 3.75], ["Te", -5.02, -0.01, 1.71]], "-1, not settled": [["Te", 1.16, 1.99, -1.45], ["Te", 1.16, -1.99, -1.46], ["Te", -2.24, 0.0, -1.58], ["Te", -1.04, 2.0, 1.9], ["Te", -1.09, -2.04, 1.92], ["Te", 2.58, 0.0, 2.01], ["Bi", -3.63, 2.13, -0.02], ["Bi", -3.63, -2.15, -0.03], ["Sb", 0.08, 4.26, 0.01], ["Sb", 0.1, -4.29, 0.03], ["Bi", 3.83, 2.14, -0.01], ["Bi", 3.83, -2.18, -0.01], ["Sb", -2.37, 0.0, 3.97], ["Bi", 1.36, -2.17, 4.04], ["Bi", 1.36, 2.18, 4.05], ["Te", -2.34, -4.32, -1.74]], "-2": [["Te", 1.09, -1.96, -1.51], ["Te", 1.09, 1.97, -1.51], ["Te", -2.26, 0.0, -1.63], ["Te", -1.09, 1.99, 1.82], ["Te", -1.13, -2.02, 1.86], ["Te", 2.49, 0.01, 1.92], ["Bi", -3.66, 2.13, -0.1], ["Bi", -3.68, -2.11, -0.1], ["Sb", 0.04, 4.24, -0.08], ["Sb", 0.08, -4.26, -0.06], ["Bi", 3.75, 2.16, -0.1], ["Bi", 3.76, -2.19, -0.09], ["Sb", -2.41, 0.02, 3.9], ["Bi", 1.31, -2.17, 3.97], ["Bi", 1.31, 2.19, 3.99], ["Te", -2.38, -4.29, -1.8]]}}}, "notes": {"on all the methods": ["Charges from +2 to −2 were calculated, in a supercell of 50 atoms whose images lie 11.5 Å apart. There, at one mean-value k-point, away from Γ, VASP relaxed 57 defect structures with PBEsol, and then, with r²SCAN+rVV10, the best at each charge that the defect held. A relaxation stops, often at its first step in the second functional, once it is predicted to gain under 4 meV more in the first or 8 meV in the second (16 after its first step), and that gain is counted. One that runs out of steps may have up to 50 meV left. The size correction (after Kumagai and Oba) uses a static permittivity of 27 to 160 by axis. Across a direct gap of only 0.47 eV that permittivity may be too large, and so the correction too small. It may also be unconverged. Of the structures in PBEsol, 12 began from random distortions, at charges of 0, −1 and −2. Where PBEsol left other forms near the best there, the lowest few were relaxed in r²SCAN+rVV10 too. Last, two in PBEsol began from the best structure of a nearby charge. That stage found no clearly lower state that is counted. Since the first supercell's size can decide between close structures, four more of them, at charges of −1 and −2, were relaxed in r²SCAN+rVV10 in a larger one too. No clearly lower state came of that.", "An electron that might trap itself beside it wasn't sought.", "Only the nearest neighbours are listed, so longer bonds may be left out.", "Every value leaves out spin–orbit coupling, which in r²SCAN+rVV10 narrows the host's gap by 0.35 eV (78%).", "The host was relaxed with its symmetry kept. On a coarser k-mesh that both codes took, VASP's gap with the supercell's PAW files differs from our DFT code's in HSE06 by −0.069 eV (−11.4%), and in DD-RSH-CAM by −0.055 eV (−11.9%). The conduction-band bottom is set by our DFT code's gap, so depths below it from VASP's cells would change by as much against VASP's own.", "DD-RSH-CAM's share of exact exchange comes from the electronic permittivity in r²SCAN, and wasn't made self-consistent. Fitted to the screening in the random-phase approximation on r²SCAN's bands, its inverse range is 1.17 Å⁻¹.", "Spin–orbit coupling closes the host's gap in r²SCAN, or nearly does, and may invert its bands, so that gap's change may understate how far the edges move.", "The search can still miss a lower structure. In 91 settled defects of a random sample, twelve further random starting structures at each charge that they held lowered the least energy at some Fermi level by over 0.1 eV in 11, in r²SCAN's first supercell. The median of those falls was 0.4 eV (17% of the gap), and the largest 1.9 eV. Counting unstable charges too, 27 of 424 states fell by over 0.1 eV. This record's values include no such further random structures.", "To scale any error here, 0.1 eV is 17% of this crystal's gap in HSE06. The tests and other runs of ours that the methods' notes cite mostly used earlier builds of the programs."], "on r²SCAN+rVV10": ["Aligned by the mean electrostatic potential, HSE06's valence-band top lies 0.16 eV below r²SCAN+rVV10's, and its conduction-band bottom 0.01 eV above r²SCAN+rVV10's, whose gap is 0.44 eV with the supercell's settings. Unless it is said below, a deep level stays put while those edges move, so its depth changes by that edge's shift.", "With r²SCAN+rVV10, VASP also relaxed the states that are stable or nearly so in a larger supercell, of 100 atoms whose images lie 15.1 Å apart, and corrected them likewise. That changed their energies by +0.05 eV at 0, +0.07 eV at −1 and 0.00 eV at −2. In that cell they and the perfect crystal were last relaxed with four k-points in place of one, which by itself changed their energies by up to 0.02 eV. The results include those changes, while the structures and the relaxation that follows a capture are the first cell's. Any other charge takes the change of the nearest one that was repeated. Counting from the valence-band top, the first cell alone gave (0/−1) at 0.01 eV; (−1/−2) at 0.49 eV.", "At a charge of 0, it has 6 Te at 2.63 to 2.72 Å, where Sb had 6 Te at 2.99 to 3.21 Å, and lies 0.3 Å off the site. At a charge of −1, with three unpaired electrons and 87% of the atoms' spin on one Co, it has 6 Te at 2.72 to 3.27 Å, where Sb had 6 Te at 2.99 to 3.21 Å. At a charge of −2, with two unpaired electrons and 91% of the atoms' spin on one Co, it has 6 Te at 2.70 to 3.15 Å, where Sb had 6 Te at 2.99 to 3.21 Å.", "These energies put the crystal 2 meV per atom above its competing phases of other formulas, which is within the functional's error, so it is taken as level with them, which narrows the chemical potentials' range or fixes them.", "At a charge of −2 the defect can capture a hole from the valence-band top, which frees 0.42 eV. The atoms then move, by 2.0 amu^½ Å in mass-weighted distance, and give 0.09 eV to phonons, so the emission peaks at 0.33 eV. Of that relaxation, 0.04 eV is the correction for the cell's size, mostly for the ions' polarisation beyond it. The motion and its forces are only those within the cell. They relax too little within the cell for the phonons' energy to be told from noise, but by a classical estimate the band is 0.16 eV wide at half its height at 300 K. As it came, that energy is 13 meV, for a Huang–Rhys factor of 6.6, which is only for information. The two states' parabolas cross 0.32 eV up, which is the classical barrier to capture without light. Any error in HSE06's gap passes into these energies. This isn't the light of a transition within Co's own d or f shells, which wasn't calculated. With so little relaxation the barrier can't be told from noise either. In our tests of an earlier version of this method in GaN, emission peaks were 0.15 to 0.9 eV too low, or 4 to 26% of its gap.", "Where Co has a partly filled d or f shell, its levels are less sure, since r²SCAN misplaces such a shell. The spin isn't settled, since in the first supercell, with two unpaired electrons the charge of 0 lies only about 0.03 eV higher than with none; and with one unpaired electron the charge of −1 lies only about 0.13 eV higher than with three. That near the conduction-band bottom, and at so high a charge, (−1/−2) may not lie in the gap at all, given the error of the correction for the cell's size.", "The chemical potentials rest on energies at 0 K in r²SCAN+rVV10, by our DFT code, of the elements, the host and any competing phases, each relaxed within its symmetry and searched for lower magnetic states in small cells. Those phases were picked from lists of known and predicted crystals by earlier calculations and learned potentials' estimates, so one may have been missed. Unmeasured cells that seem to be only the host with a little of the guest weren't counted.", "The potentials depend on a compound of which our lists have no measured structure. If it isn't really so stable, the defect would usually cost less."], "on HSE06": ["Our DFT code then relaxed the perfect cell and five of the defect's structures in HSE06, on the same lattice but without dispersion forces. The perfect cell's atoms moved by up to 0.05 Å, which gained 0.05 eV, and the defect's structures were given the same moves beforehand. The valence-band top and the gap of 0.63 eV are HSE06's by our DFT code for the crystal's own cell, whose atoms were relaxed likewise, but on a k-mesh and with its symmetry kept. That widened the gap by 0.03 eV.", "At each structure's end our DFT code searched for a lower electronic state, with the net spin free. The atoms were held in that search, so it can miss a state that is lower only once they have moved. At a charge of 0 the state that counts is that search's, with opposed moments and no net spin, and lies 0.05 eV below the state with no net spin from which the search began, which is part of its gain on relaxing.", "With r²SCAN+rVV10, VASP also relaxed the states that are stable or nearly so in a larger supercell, of 100 atoms whose images lie 15.1 Å apart, and corrected them likewise. That changed their energies by +0.05 eV at 0, +0.07 eV at −1 and 0.00 eV at −2. In that cell they and the perfect crystal were last relaxed with four k-points in place of one, which by itself changed their energies by up to 0.02 eV. HSE06 wasn't run in that cell, and its energies at those charges are given the same changes. Any other charge takes the change of the nearest one that was repeated.", "As the Fermi level rises through the gap, the defect's charge goes from 0 to −1. (0/−1) isn't settled: at a charge of 0, a further hole may well be held like the one before it, but this method can't show by how much. It isn't known whether the defect can turn positive.", "Counting from the valence-band top, the study from r²SCAN+rVV10's energies, in HSE06's gap of 0.60 eV on r²SCAN's structure, has (0/−1) at 0.03 eV; (−1/−2) at 0.42 eV.", "At a charge of −1, with three unpaired electrons and 86% of the atoms' spin on one Co, it has 6 Te at 2.78 to 3.28 Å, where Sb had 6 Te at 2.96 to 3.20 Å.", "The defect's own relaxation in HSE06 gained 0.07 eV at 0, 0.04 eV at −1 and 0.07 eV at −2.", "Where Co has a partly filled d or f shell, its levels are less sure, since its starting structures and spins come from semilocal functionals, and a hybrid too can misplace such a shell.", "These further numbers aren't settled. Another state at a charge of 0 isn't counted, since some of the charge is in a band. If it is counted, then by HSE06's own states, at 0, −1 and −2, (0/−1) lies 0.09 eV inside the valence band. The energy of so spread a hole depends on the cell. At its one k-point, the perfect crystal's highest filled level lies 0.21 eV below the valence-band top, and the hole gains up to 0.08 eV by exchange with itself."], "on DD-RSH-CAM": ["Our DFT code then relaxed the perfect cell and five of the defect's structures in DD-RSH-CAM, on the same lattice but without dispersion forces. The perfect cell's atoms moved by up to 0.02 Å, which gained 0.00 eV, and the defect's structures were given the same moves beforehand. The valence-band top and the gap of 0.47 eV are DD-RSH-CAM's by our DFT code for the crystal's own cell, whose atoms were relaxed likewise, but on a k-mesh and with its symmetry kept. That widened the gap by 0.01 eV. DD-RSH-CAM's share of exact exchange falls from 100% at short range to 3% at long range, which is the inverse of the crystal's electronic permittivity, and is half way between at 0.4 Å.", "At each structure's end our DFT code searched for a lower electronic state, with the net spin free. The atoms were held in that search, so it can miss a state that is lower only once they have moved. At a charge of 0 it found a state 2.05 eV lower, with a net moment of 2.0 μB, which isn't counted, since a carrier is in a band or a wide orbital there, which gains too much by exchange with itself in so small a cell. At a charge of −2 it found a state 0.71 eV lower, with a net moment of 4.0 μB, which isn't counted, since a carrier is in a band or a wide orbital there, which gains too much by exchange with itself in so small a cell.", "With r²SCAN+rVV10, VASP also relaxed the states that are stable or nearly so in a larger supercell, of 100 atoms whose images lie 15.1 Å apart, and corrected them likewise. That changed their energies by +0.05 eV at 0, +0.07 eV at −1 and 0.00 eV at −2. In that cell they and the perfect crystal were last relaxed with four k-points in place of one, which by itself changed their energies by up to 0.02 eV. DD-RSH-CAM wasn't run in that cell, and its energies at those charges are given the same changes. Any other charge takes the change of the nearest one that was repeated.", "As the Fermi level rises through the gap, the defect's charge goes from 0 to −1. (0/−1) isn't settled: at a charge of 0, a further hole may well be held like the one before it, but this method can't show by how much. It isn't known whether the defect can turn positive.", "Counting from the valence-band top, the study from r²SCAN+rVV10's energies, in HSE06's gap of 0.6 eV, has (0/−1) at 0.03 eV; (−1/−2) at 0.42 eV. That puts (0/−1) 0.57 eV and (−1/−2) 0.19 eV below HSE06's conduction-band bottom.", "At a charge of −1, with three unpaired electrons and 94% of the atoms' spin on one Co, it has 6 Te at 2.84 to 3.30 Å, where Sb had 6 Te at 2.98 to 3.21 Å.", "The defect's own relaxation in DD-RSH-CAM gained 0.04 eV at 0, 0.12 eV at −1 and 0.15 eV at −2.", "Where Co has a partly filled d or f shell, its levels are less sure, since its starting structures and spins come from semilocal functionals, and a hybrid too can misplace such a shell.", "These further numbers aren't settled. Another state at a charge of 0 isn't counted, since some of the charge is in a band. If it is counted, then by DD-RSH-CAM's own states, at 0, −1 and −2, (0/−1) lies 1.58 eV inside the valence band. The energy of so spread a hole depends on the cell. At its one k-point, the perfect crystal's highest filled level lies 0.23 eV below the valence-band top, and the hole gains up to 0.06 eV by exchange with itself."]}, "run_times": ["HSE06 single point, with a search for lower states, in our DFT code (50 atoms): 541 s on 8 vCPUs (Intel Xeon).", "HSE06 relaxation, with a search for lower states, in our DFT code, 6 runs (50 atoms): 288 to 7,022 s each on 8 vCPUs (AMD EPYC, Intel Xeon).", "HSE06 band edges of the host in our DFT code, 2 runs (10 atoms): 20 to 28 s each on 16 vCPUs (AMD EPYC).", "HSE06 relaxation of the host's own cell in our DFT code (10 atoms): 47 s on 8 vCPUs (AMD EPYC).", "DD-RSH-CAM single point, with a search for lower states, in our DFT code (50 atoms): 763 s on 8 vCPUs (Intel Xeon).", "DD-RSH-CAM relaxation, with a search for lower states, in our DFT code, 6 runs (50 atoms): 314 to 17,251 s each on 8 vCPUs (AMD EPYC, Intel Xeon).", "DD-RSH-CAM band edges of the host in our DFT code, 2 runs (10 atoms): 23 to 28 s each on 16 vCPUs (AMD EPYC).", "DD-RSH-CAM relaxation of the host's own cell in our DFT code (10 atoms): 58 s on 8 vCPUs (AMD EPYC).", "HSE06 single point of a reference in our DFT code, 2 runs (2 atoms): 23 to 239 s each on 8 vCPUs (AMD EPYC).", "r²SCAN+rVV10 single point, with a search for lower states, in our DFT code, 4 runs (50 atoms): 142 to 691 s each on 8 vCPUs (AMD EPYC, Intel Xeon).", "r²SCAN+rVV10 single point of a reference in our DFT code, 2 runs (2 atoms): 4 to 22 s each on 8 vCPUs (AMD EPYC)."]}